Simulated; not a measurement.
{"formula": "InAs", "space_group": "F-43m", "property": "point defect", "of": {"defect": "Sb on In's site"}, "method": {"name": "r²SCAN+rVV10 supercell at one k-point, searched from several starting structures in PBEsol, corrected for its size, and set against HSE06's band edges, with the energies of the states that are stable or nearly so from a larger supercell of 128 atoms", "program": "VASP 6.6.1, with our DFT code for the band edges and the permittivity, and pydefect 0.10.1 for the correction", "known_error": "This sort of defect wasn't checked systematically, but donors' levels deeper than 0.1 eV were 0.4 eV from measured ones on average, and anion vacancies' 0.6 eV; formation energies were 0.5 eV off for Schottky and Frenkel pairs, nearly all in halides, and a like calculation of neutral oxygen vacancies was 0.8 eV off; those tests had no larger supercell. This method failed a later check on impurities in Ge, which was that check's only host with a gap under 1 eV. It missed 7 of 21 measured levels, and we allowed at most a fifth. With each missed one put at a band edge, it was off by 24% of the gap on average, and a guess of mid-gap by 23%. That leaves out 9 more, which it hadn't settled or hadn't been run for."}, "notes": ["Charges from +2 to −2 were calculated, in a supercell of 54 atoms whose images lie 12.9 Å apart. There, at one mean-value k-point, away from Γ, VASP relaxed 17 defect structures with PBEsol, and then, with r²SCAN+rVV10, the best at each charge that the defect held. A relaxation stops, often at its first step in the second functional, once it is predicted to gain under 4 meV more in the first or 8 meV in the second, and that gain is counted. One that runs out of steps may have up to 50 meV left. The size correction (after Kumagai and Oba) uses a static permittivity of 14.9, from our DFT code's perturbation theory with r²SCAN. That functional gives this crystal a direct gap of only 0.15 eV, so the permittivity is a rough one, from a coarse k-mesh that avoids the points of high symmetry.", "Only the nearest neighbours are listed, so longer bonds may be left out."], "caution": "Some of these results are doubtful; see the notes after them.", "structure": {"cell": {"a": 6.082}, "sites": [["In", "4a", 0, 0, 0], ["As", "4c", 0.25, 0.25, 0.25]], "relaxed_in": "r²SCAN+rVV10", "starting_structure": "a measured one from the Crystallography Open Database"}, "values": {"host_band_gap_eV": 0.43, "stable_charges": [2, 1, 0], "further_charges_may_be_stable": true, "transition_levels": [{"charges": "+2/+1", "above_valence_band_eV": 0.42, "below_conduction_band_eV": 0.01}, {"charges": "+1/0", "above_valence_band_eV": null, "below_conduction_band_eV": null}], "formation_energy_with_fermi_level_at_valence_band_top_eV": {"+2": 0.24, "+1": 0.66, "0": null}, "formation_energy_with_fermi_level_in_mid_gap_eV": 0.67, "growth_for_these_energies": {"favours_the_defect": "most", "chemical_potentials_from_elements_at_0_K_eV": {"Sb": -0.02, "In": -0.72}, "in_equilibrium_with": ["solid SbAs from the Materials Project"]}, "unpaired_electrons": {"+2": 0, "+1": 1}}, "ground_state": {"method": "r²SCAN+rVV10", "program": "our DFT code", "energy_above_hull_meV_per_atom": 0, "magnetic_order": "none"}, "notes_on_the_results": {"notes": ["Aligned by the mean electrostatic potential, HSE06's valence-band top lies 0.14 eV below r²SCAN+rVV10's, and its conduction-band bottom 0.16 eV above r²SCAN+rVV10's, whose gap is 0.13 eV with the supercell's settings. Unless it is said below, a deep level stays put while those edges move, so its depth changes by that edge's shift.", "With r²SCAN+rVV10, VASP also relaxed the states that are stable or nearly so in a larger supercell, of 128 atoms whose images lie 17.2 Å apart, and corrected them likewise. That changed their energies by −0.03 eV at +2, +0.03 eV at +1 and +0.10 eV at 0. The results include those changes, while the structures and any other state's energy are the first cell's. Counting from the valence-band top, the first cell alone gave (+2/+1) at 0.36 eV; (+1/0) not settled.", "The level (+1/0) isn't given: a further electron may well be held like the one before it, but this method can't show how deeply. It isn't known whether the defect can turn negative.", "At a charge of +2, it has 4 As at 2.65 Å, where In had 4 As at 2.63 Å. At a charge of +1, with one unpaired electron and 75% of the atoms' spin on four As and one Sb, it has 4 As at 2.67 to 2.71 Å, where In had 4 As at 2.63 Å.", "These further numbers aren't settled. By r²SCAN+rVV10's own states, at +2, +1, 0, −1 and −2, (+1/0) lies 0.36 eV inside the conduction band. At a charge of +1 the search for a trapped electron found one that is bound by 0.09 eV, but only 19% of it lies on its leading atom. The distortion that traps the electron costs 0.21 eV, so that its light would peak at 0.12 eV.", "These numbers aren't settled, and are only for information. With the Fermi level at the valence-band top, the formation energy came out at 1.08 eV or less at a charge of 0. A bound isn't a run's energy, but that of the next charge with a weakly bound carrier added.", "With the Fermi level at the valence-band top, the formation energy is 2.85 eV at a charge of −1 and 4.85 eV at −2. By these runs those charges are never stable, and in a larger cell the defect may not keep them.", "This defect has settled charges or levels only in r²SCAN+rVV10, so no other functional confirms them.", "Across a series of dopants on In's site in this crystal, r²SCAN+rVV10 and HSE06 only partly agree on the trend of the levels that both give as values. Among 14 dopants, 27 pairs of those levels have the same charges and lie at least 5% of the gap apart in some functional, and both put 20 of these pairs in the same order. That leaves out any level that one of them doesn't settle, on which they may agree less. On whether a dopant can turn positive, negative, both or neither anywhere in the gap, they agree for 20 of the 21 whose stable charges both give. DD-RSH-CAM has too few of those levels to be compared.", "The remaining notes are on the crystal's structure and ground state.", "In r²SCAN+rVV10, a gap as narrow as this crystal's is often half the real one, or less."]}, "run_times": {"this_property": ["Our DFT code, r²SCAN single point, 2 runs (2 atoms): 2 s (6×6×6 k-mesh) and 6 s (9×9×9 k-mesh) on 4 vCPUs (AMD EPYC 9R45).", "Our DFT code, r²SCAN single point with band energies, 4 runs (2 atoms, 7×7×7 k-mesh): from 3 s (bands at 2 k-points) to 5 s (bands at 4 k-points) on 4 vCPUs, summing to 16 s.", "Our DFT code, HSE06 single point with band energies, 2 runs (2 atoms, 7×7×7 k-mesh): 5 s (bands at 1 k-point) and 17 s (bands at 2 k-points) on 16 vCPUs (AMD EPYC).", "Our DFT code, r²SCAN DFPT permittivity and Born charges with their ground state (2 atoms, 5×5×5 k-mesh): 16 s on 4 vCPUs (Intel Xeon Platinum 8488C).", "Our DFT code, r²SCAN DFPT Γ-point phonons with their ground state (2 atoms, 5×5×5 k-mesh): 31 s on 4 vCPUs (Intel Xeon Platinum 8259CL).", "pydefect, finite-size charge corrections, 24 runs: 1 to 4 s each on 4 vCPUs (AMD EPYC), summing to 58 s.", "Its runs, timed or not, include those on the perfect crystal, and any on an element, but not those behind its hull of competing phases."]}}